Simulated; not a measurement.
{"formula": "SrS3", "space_group": "Aea2", "property": "point defect", "of": {"defect": "Sr vacancy"}, "method": {"name": "r²SCAN+rVV10 supercell at one k-point, searched from several starting structures in PBEsol, corrected for its size, and set against HSE06's band edges", "program": "VASP 6.6.1, with our DFT code for the band edges and the permittivity, and pydefect 0.10.1 for the correction"}, "notes": ["Charges from +2 to −2 were calculated, in a supercell of 48 atoms whose images lie 10.6 Å apart. There, at one mean-value k-point, away from Γ, VASP relaxed 13 defect structures with PBEsol, and then, with r²SCAN+rVV10, the best at each charge that the defect held. A relaxation stops, often at its first step in the second functional, once it is predicted to gain under 4 meV more in the first or 8 meV in the second, and that gain is counted. One that runs out of steps may have up to 50 meV left. The size correction (after Kumagai and Oba) uses a static permittivity of 8.0 to 15.8 by axis.", "Two or more of the vacancy's holes can bond the anions around it in many ways, and the search began from few of those. In our tests on cations' vacancies a wider one lowered some states by over 1 eV, and changed the stable charges of 25 of 38, mostly by adding a positive one low in the gap. So at the charges that hold that many holes the energy may be too high, and a stable charge or a level may be missing or wrong. Whether a charge more positive than −1 is stable isn't known, since that turns on an energy that this method can't give.", "Each charge's spin was chosen at a k-point that splits degenerate levels, and in PBEsol unless another came close there, so a higher one may be the true one.", "The remaining notes are on the crystal's structure and ground state.", "A real form can lie above another if it is made at high pressure or temperature. DFT can also misrank two forms, as r²SCAN puts rutile above anatase, and hcp Co above bcc.", "The gap in r²SCAN+rVV10 is typically 20 to 30% too narrow, by our tests."], "caution": "Some of these results are doubtful; see the notes after them.", "structure": {"cell": {"a": 6.825, "b": 8.121, "c": 7.088}, "sites": [["Sr", "4a", 0, 0, 0], ["S", "4a", 0, 0, 0.4635], ["S", "8b", 0.1394, 0.1673, 0.6405]], "relaxed_in": "r²SCAN+rVV10", "starting_structure": "a calculated one from the Materials Project"}, "values": {"host_band_gap_eV": 2.02, "stable_charges": [-1, -2], "further_charges_may_be_stable": true, "transition_levels": [{"charges": "-1/-2", "above_valence_band_eV": null, "below_conduction_band_eV": null}], "formation_energy_with_fermi_level_at_valence_band_top_eV": {"-1": null, "-2": 2.28}, "formation_energy_with_fermi_level_in_mid_gap_eV": 0.25, "growth_for_these_energies": {"favours_the_defect": "most", "chemical_potentials_from_elements_at_0_K_eV": {"Sr": -4.98}, "in_equilibrium_with": ["the phases into which the crystal would decompose, in its place", "elemental S", "solid SrS from the Materials Project"]}}, "ground_state": {"method": "r²SCAN+rVV10", "program": "our DFT code", "energy_above_hull_meV_per_atom": 22, "magnetic_order": "none"}, "notes_on_the_results": {"notes": ["Aligned by the mean electrostatic potential, HSE06's valence-band top lies 0.41 eV below r²SCAN+rVV10's, and its conduction-band bottom 0.34 eV above r²SCAN+rVV10's, whose gap is 1.27 eV with the supercell's settings. Unless it is said below, a deep level stays put while those edges move, so its depth changes by that edge's shift.", "The level (−1/−2) isn't settled: at a charge of −1, its hole might trap itself in so polar a crystal, and no distortion that would trap it was calculated. At a charge of 0 the hole has a wide orbital made of the band's own states, so that hole's energy is counted from the valence-band top, and moves with it from r²SCAN to HSE06.", "At a charge of 0, with two unpaired electrons and 54% of the atoms' spin on seven S, its 9 nearest S (at first 2.98 to 3.42 Å away) move by under 0.05 Å on average. At a charge of −2, its 9 nearest S (at first 2.98 to 3.42 Å away) move by up to 0.2 Å outwards.", "These energies put the crystal 22 meV per atom above its competing phases of other formulas, which is within the functional's error, so it is taken as level with them, which narrows the chemical potentials' range or fixes them.", "These further numbers aren't settled. A state at a charge of −1 isn't counted, since a carrier might trap itself more deeply. If it is counted, then by r²SCAN+rVV10's own states, at +2, 0, −1 and −2, (0/−1) lies 0.17 eV above the valence-band top, and (−1/−2) lies 0.33 eV above the valence-band top. A carrier in a wide orbital is counted from its band edge there, and moves with it from r²SCAN to HSE06. The energy of so spread a hole depends on the cell. At its one k-point, the perfect crystal's highest filled level lies 0.29 eV below the valence-band top.", "These numbers aren't settled, and are only for information. With the Fermi level at the valence-band top, the formation energy came out at 2.64 eV at a charge of +2, 1.78 eV at 0 and 2.03 eV or less at −1. A bound isn't a run's energy, but that of the next charge with a weakly bound carrier added.", "With the Fermi level less than 0.88 eV below the conduction-band bottom its energy is below zero, so it would form until it had pushed the Fermi level back.", "The remaining notes are on the crystal's structure and ground state.", "Another structure of this formula, one built by analogy with a form of BaS₃, in space group P-42_1m, lies 10 meV per atom below the crystal."], "on_the_method": {"known_error": "This sort of defect wasn't checked systematically, but donors' levels deeper than 0.1 eV were 0.4 eV from measured ones on average, and anion vacancies' 0.6 eV; formation energies were 0.5 eV off for Schottky and Frenkel pairs, nearly all in halides, and a like calculation of neutral oxygen vacancies was 0.8 eV off."}}, "run_times": {"this_property": ["Our DFT code, r²SCAN single point, 2 runs (8 atoms): 5 s (60 k-points) and 8 s (192 k-points) on 4 vCPUs.", "Our DFT code, r²SCAN single point with band energies (8 atoms, 60 k-points, bands at 79 k-points): 7 s on 16 vCPUs (Intel Xeon).", "Our DFT code, r²SCAN single point with band energies (8 atoms, 60 k-points, bands at 15 k-points): 7 s on 4 vCPUs (AMD EPYC 9R45).", "Our DFT code, HSE06 single point with band energies (8 atoms, 108 k-points, bands at 2 k-points): 58 s on 16 vCPUs (AMD EPYC).", "Our DFT code, r²SCAN single point with band energies (8 atoms, 108 k-points, bands at 4 k-points): 9 s on 4 vCPUs (AMD EPYC).", "Our DFT code, r²SCAN DFPT Γ-point phonons, permittivity and Born charges with their ground state (8 atoms, 128 k-points, further k-points of its own for the field's response): 31 s on 16 vCPUs (AMD EPYC).", "Our DFT code, r²SCAN DFPT Γ-point phonons with their ground state (8 atoms, 500 k-points): 40 s on 16 vCPUs (AMD EPYC).", "pydefect, finite-size charge corrections, 13 runs: 1 to 4 s each on 4 vCPUs (AMD EPYC), summing to 25 s.", "Its runs, timed or not, include those on the perfect crystal, and any on an element, but not those behind its hull of competing phases."]}}